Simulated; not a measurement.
{"formula": "RbK2TeF", "space_group": "P4/mmm", "property": "effective masses", "method": {"name": "r²SCAN+rVV10 without spin–orbit coupling or phonons, as the bare bands' conductivity masses, averaged over each edge's carriers at 300 K", "program": "The DFT code and BoltzTraP2 26.3.1", "known_error": "In our tests against HSE06 with spin–orbit coupling, r²SCAN's mean masses were 8% off for the electrons of 12 semiconductors and 13% off for the holes of nine, which were mostly too light."}, "notes": ["A carrier's mass is the harmonic mean over directions.", "The distance to the next band is the least at one k-point, among the states within 0.1 eV of the edge.", "Spin–orbit coupling on its heavy atoms can change the masses markedly.", "Spin–orbit coupling splits a degenerate valence top, and can make the holes' density-of-states mass lighter.", "The remaining notes are on the crystal's structure and ground state.", "The gap in r²SCAN+rVV10 is typically 20 to 30% too narrow, by our tests.", "With spin–orbit coupling a gap in r²SCAN+rVV10 is usually too narrow, so it needn't be nearer the real one than the gap without."], "values": {"electron_mass_mₑ": 0.31, "electron_masses_by_direction_mₑ": {"in the ab plane": 0.37, "along c": 0.23}, "electron_density_of_states_mass_mₑ": 0.3, "effective_density_of_conduction_states_at_300_K_per_cm3": 4.2e+18, "conduction_bottom_at": "Γ", "distance_to_the_next_conduction_band_eV": 0.52, "hole_mass_mₑ": 1.2, "hole_masses_by_direction_mₑ": {"in the ab plane": 0.84, "along c": 5.5}, "hole_density_of_states_mass_mₑ": 2.3, "effective_density_of_valence_states_at_300_K_per_cm3": 9e+19, "valence_top_at": "Γ", "distance_to_the_next_valence_band_eV": 0.0}, "structure": {"cell": {"a": 5.275, "c": 5.377}, "sites": [["Rb", "1a", 0, 0, 0], ["K", "2e", 0, 0.5, 0.5], ["Te", "1c", 0.5, 0.5, 0], ["F", "1b", 0, 0, 0.5]], "relaxed_in": "r²SCAN+rVV10", "starting_structure": "a calculated one from the Alexandria database"}, "ground_state": {"method": "r²SCAN+rVV10", "program": "dft", "energy_above_hull_meV_per_atom": 10, "magnetic_order": "none"}, "notes_on_the_results": {"notes": ["Two bands meet at the valence top, to within 5 meV."]}, "run_times": {"this_property": ["r²SCAN+rVV10 single point with band energies, 5 runs (5 atoms, 54 k-points): from 6 s (bands at 1 k-point) to 16 s (bands at 171 k-points) on 4 vCPUs (Intel Xeon), summing to 64 s.", "r²SCAN+rVV10 single point with band energies, 2 runs (5 atoms, 54 k-points, bands at 320 k-points): 6 to 9 s each on 16 vCPUs (Intel Xeon).", "BoltzTraP2, band interpolation and Boltzmann transport (5 atoms, 4 bands, 434 irreducible k-points): 13 s on 4 vCPUs (AMD EPYC).", "Together these used 9.1 vCPU-minutes."]}}